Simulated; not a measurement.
{"formula": "Ba2ZnUO6", "space_group": "Fm-3m", "property": "lattice thermal conductivity", "of": {"temperature_K": 300}, "method": {"name": "harmonic phonons by finite displacements in r²SCAN", "program": "Our DFT code for the forces and phonopy 4.13 for the interpolation, with our own scripts for the force constants and sums", "known_error": "In our tests of r²SCAN, 11 of 136 crystals with a measured structure had an imaginary mode, and in 7 crystals whose lowest mode was at 20i to 73i cm⁻¹, VASP's lay within 9 cm⁻¹ of it."}, "notes": ["The vibrations are calculated without spin–orbit coupling, which can shift them with such heavy atoms.", "The remaining notes are on the crystal's structure and ground state.", "Where empty 5f levels set the gap, that in r²SCAN can be far narrower than a hybrid functional's, and we haven't tested it against measurement.", "With spin–orbit coupling a gap in r²SCAN is usually too narrow, so it needn't be nearer the real one than the gap without."], "caution": "Some of these results are doubtful; see the notes after them.", "values": {"conductivity_W_per_m_K": null}, "structure": {"cell": {"a": 8.398}, "sites": [["Ba", "8c", 0.25, 0.25, 0.25], ["Zn", "4a", 0, 0, 0], ["U", "4b", 0.5, 0.5, 0.5], ["O", "24e", 0.2523, 0, 0]], "relaxed_in": "r²SCAN", "starting_structure": "a calculated one from the Materials Project"}, "ground_state": {"method": "r²SCAN", "program": "our DFT code", "energy_above_hull_meV_per_atom": 5, "magnetic_order": "none"}, "notes_on_the_results": {"notes": ["No conductivity was calculated, since the Boltzmann equation needs every phonon to be real.", "There are imaginary modes at 1 of the 6 wavevectors that were calculated. The lowest calculated mode is 23i cm⁻¹ at Γ. It has 100% of its kinetic energy on O. O moves furthest. So the crystal would probably distort at 0 K, unless zero-point motion prevents it. Heat can make such a structure stable, which harmonic phonons can't show."]}, "run_times": {"this_property": ["Our DFT code, r²SCAN single point (10 atoms, 256 k-points): 12 s on 4 vCPUs (AMD EPYC).", "Our DFT code, r²SCAN single point, 24 runs: from 8 s (10 atoms, 256 k-points) to 61 s (40 atoms, 64 k-points) on 16 vCPUs (AMD EPYC), summing to 13 min.", "Our DFT code, r²SCAN DFPT permittivity and Born charges with their ground state (10 atoms, 5×5×5 k-mesh, 6×6×6 k-mesh for the field's response in a reduced basis, 10×10×10 k-mesh for the sum of the electric susceptibility): 2.1 min on 4 vCPUs (AMD EPYC).", "phonopy, phonon spectrum and thermal properties from given force constants (10 atoms): 2 s on 4 vCPUs (AMD EPYC).", "phonopy, phonon density of states from given force constants (10 atoms): 2 s on 4 vCPUs (AMD EPYC).", "Together these used 3.6 vCPU-hours."]}}